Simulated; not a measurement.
{"material": "amorphous Ta₈₇Si₁₃ oxide", "family": "amorphous high-κ oxides", "design": {"base": "Ta", "second": "Si", "second_percent": 13, "third": null, "third_percent": 0, "fourth": null, "fourth_percent": 0, "nitrogen": 0}, "nominal_atomic_percent": {"O": 70.89, "Si": 3.78, "Ta": 25.33}, "method": "One cell of this glass, which learned potentials quenched from the melt and DFT then relaxed. One cell's values scatter about the glass's. Springs kept the hot anions from pairing. So fast a quench leaves more disorder than a real glass has, and the composition may really crystallise or unmix. VASP then calculated the cells in r²SCAN+rVV10 at one k-point, without spin. A cell counts as relaxed if no force is over 0.15 eV/Å. A learned potential proposes how the ions follow a strain or a field, and directions in which it slides are pinned. That can leave one cell's modulus a fifth too high. The moduli are Voigt's averages, an upper bound. Neighbours are counted within 1.32 times the cation's usual distance to its three nearest anions, and their means are over the cations. The mean bond length averages each kind of bond's median. The formation energy is from the elements' crystals and molecules, whose runs had their own cutoff and k-meshes, with no correction. The electrons' responses are plain r²SCAN's. The spectrum is of independent electrons on a finer mesh, with the empty bands raised by HSE06's shift. Tauc's line is fitted where α is 30,000 to 200,000 per cm, and no gap is given where it ends well below the cells' lowest transitions. The index is at 633 nm, from ε∞ in a finite field, with that spectrum's dispersion.", "check_against_measurements": {"summary": "Against measurements on dense films and bulk glasses of oxides and oxynitrides, this method's mean error, and its root-mean-square error in a change, were: density 1% low and 5% (45 cases); Young's modulus 18% low and 21% (29 cases); index 1% high and 3% (34 cases); dielectric constant κ 3% low and 37% (76 cases); Tauc gap 13% low and 23% (31 cases, and 1 with no value). Over amorphous materials of all sorts, they were 1% high and 2% for 50 bond lengths, and 1% high and 13% for 53 coordination numbers. No formation energy or thermal conductivity was compared.", "properties": {"density": {"bar": "met", "least_change_taken_as_resolved": "12%"}, "Young's modulus": {"bar": "missed, with an error in a change of 21% (23% among films), against a bar of 11% and 64% for predicting no change", "least_change_taken_as_resolved": "26%"}, "refractive index": {"bar": "missed, with an error in a change of 4.1% among films, against a bar of 3.5% and 19% for predicting no change", "least_change_taken_as_resolved": "7%"}, "dielectric constant κ": {"bar": "missed, with an error in a change of 37% (45% among films), against a bar of 15% and 90% for predicting no change", "least_change_taken_as_resolved": "57%"}, "Tauc gap": {"bar": "missed, with an error in a change of 23%, against a bar of 9% and 39% for predicting no change", "least_change_taken_as_resolved": "26%"}, "mean bond length": {"bar": "missed, with an error in a change of 2.7% among films, against a bar of 2% and 22% for predicting no change", "least_change_taken_as_resolved": "4%"}, "mean coordination number": {"bar": "missed, with an error in a change of 13% (15% among films), against a bar of 10% and 69% for predicting no change", "least_change_taken_as_resolved": "17%"}}}, "atoms_in_the_cell": {"O": 73, "Si": 4, "Ta": 26}, "density_g_per_cm3": 6.98, "youngs_modulus_gpa": 95.38, "mean_coordination": 5.4, "mean_bond_length_angstrom": 1.912, "formation_energy_ev_per_atom": -3.021, "static_dielectric_constant": 17.733, "refractive_index": 2.057, "tauc_gap_ev": 4.776, "bulk_modulus_gpa": 79.459, "shear_modulus_gpa": 36.686, "electronic_dielectric_constant": 4.064, "hse06_gap_between_levels_at_gamma_ev": 4.822, "failures": [], "structure_from_the_learned_potential": {"cubic_cell_side_angstrom": 11.323, "positions_angstrom": {"O": [[4.992, 3.017, 10.789], [3.042, 9.924, 8.929], [10.663, 5.788, 10.959], [7.464, 7.913, 10.58], [0.647, 8.697, 8.89], [9.839, 5.277, 7.009], [9.3, 6.599, 9.078], [2.536, 4.006, 7.246], [5.534, 9.578, 2.171], [4.998, 0.058, 4.138], [10.547, 10.599, 8.387], [2.162, 5.116, 1.129], [5.712, 9.584, 10.316], [4.515, 5.701, 6.873], [7.792, 10.41, 9.19], [8.525, 6.336, 1.194], [3.975, 0.296, 6.696], [6.803, 6.27, 3.539], [6.012, 7.085, 1.338], [10.678, 7.571, 2.098], [5.481, 9.522, 7.459], [6.082, 4.023, 8.264], [5.702, 7.286, 9.075], [3.707, 8.443, 11.296], [4.516, 5.904, 10.91], [5.773, 2.087, 2.743], [0.124, 3.503, 10.005], [9.932, 0.162, 11.264], [7.512, 0.07, 3.214], [3.235, 9.495, 5.191], [11.046, 3.204, 7.614], [1.075, 9.134, 4.143], [7.785, 3.54, 6.309], [9.493, 9.992, 4.882], [7.003, 4.648, 0.029], [7.325, 6.138, 6.346], [8.305, 4.036, 2.713], [4.156, 7.46, 3.552], [5.271, 0.641, 9.06], [1.818, 0.443, 4.459], [1.242, 10.163, 10.895], [0.869, 5.452, 8.383], [3.043, 1.135, 10.291], [9.465, 7.251, 4.736], [3.215, 2.578, 1.125], [7.376, 11.223, 0.834], [1.27, 7.421, 0.025], [7.409, 1.779, 10.173], [10.039, 8.754, 10.998], [5.147, 4.483, 2.122], [5.98, 8.888, 4.868], [6.957, 11.308, 5.909], [1.551, 6.707, 3.036], [1.054, 10.222, 6.561], [3.47, 2.929, 3.739], [1.889, 1.443, 8.149], [5.572, 3.977, 4.781], [3.448, 0.304, 2.217], [9.427, 2.226, 1.241], [10.63, 8.209, 6.846], [2.709, 3.992, 9.942], [9.434, 1.398, 6.159], [9.536, 1.305, 3.521], [7.984, 8.564, 2.846], [10.052, 10.279, 2.304], [5.146, 0.613, 0.436], [10.296, 3.624, 4.633], [2.143, 6.786, 5.877], [0.658, 2.235, 2.554], [2.861, 7.143, 8.858], [8.061, 8.357, 7.369], [10.925, 4.731, 2.055], [8.746, 3.962, 9.228]], "Si": [[4.076, 1.743, 11.323], [0.051, 9.434, 7.565], [1.779, 10.292, 5.113], [5.018, 3.379, 3.358]], "Ta": [[8.56, 0.241, 4.924], [10.493, 4.933, 9.12], [10.205, 3.145, 2.712], [6.608, 0.021, 10.292], [2.393, 1.584, 2.99], [9.131, 7.138, 10.914], [7.149, 5.25, 1.949], [3.622, 4.428, 0.202], [6.192, 4.712, 6.45], [10.846, 10.262, 10.261], [3.45, 0.321, 8.539], [7.018, 3.561, 9.854], [6.733, 8.818, 8.592], [5.208, 10.474, 5.749], [6.043, 8.011, 3.215], [9.64, 3.295, 6.316], [2.218, 8.508, 10.117], [2.465, 7.712, 4.263], [9.152, 7.015, 6.555], [9.72, 8.644, 3.334], [5.639, 0.143, 2.347], [5.397, 7.66, 10.963], [0.591, 6.223, 1.362], [1.466, 3.201, 8.635], [2.733, 5.897, 7.448], [9.018, 0.419, 1.72]]}}, "structure_relaxed_by_dft": {"cubic_cell_side_angstrom": 11.25, "positions_angstrom": {"O": [[5.03, 3.118, 10.744], [3.068, 9.938, 8.929], [10.642, 5.737, 10.915], [7.469, 7.962, 10.568], [0.691, 8.719, 8.864], [9.823, 5.196, 6.964], [9.232, 6.492, 9.017], [2.472, 3.86, 7.364], [5.478, 9.438, 2.073], [4.92, 0.008, 4.009], [10.392, 10.494, 8.295], [2.162, 5.053, 1.24], [5.67, 9.586, 10.197], [4.506, 5.522, 6.892], [7.673, 10.436, 8.99], [8.551, 6.298, 1.268], [3.862, 0.333, 6.509], [6.761, 6.18, 3.576], [6.06, 7.02, 1.372], [10.655, 7.547, 2.11], [5.373, 9.454, 7.373], [6.079, 3.9, 8.176], [5.704, 7.248, 9.095], [3.726, 8.537, 0.051], [4.467, 6.045, 10.969], [5.68, 2.025, 2.582], [0.247, 3.459, 10.053], [9.698, 0.079, 11.153], [7.407, 0.054, 3.17], [3.183, 9.411, 5.104], [11.06, 3.207, 7.71], [0.977, 8.984, 4.145], [7.816, 3.487, 6.248], [9.409, 9.915, 4.91], [7.032, 4.756, 11.225], [7.287, 6.065, 6.331], [8.248, 3.955, 2.725], [4.15, 7.35, 3.587], [5.169, 0.751, 8.916], [1.748, 0.401, 4.338], [1.23, 10.176, 10.871], [0.85, 5.597, 8.344], [2.963, 1.655, 9.88], [9.427, 7.159, 4.714], [3.14, 2.556, 1.033], [7.159, 11.198, 0.798], [1.329, 7.376, 0.087], [7.392, 1.812, 10.167], [10.059, 8.637, 10.893], [5.113, 4.45, 2.076], [5.978, 8.842, 4.856], [6.839, 0.076, 5.879], [1.521, 6.58, 3.116], [1.053, 10.152, 6.505], [3.413, 2.882, 3.653], [1.644, 1.214, 8.012], [5.569, 3.847, 4.698], [3.378, 0.218, 2.102], [9.334, 2.171, 1.225], [10.601, 8.101, 6.833], [2.78, 4.26, 9.868], [9.405, 1.319, 6.176], [9.434, 1.281, 3.517], [7.944, 8.492, 2.888], [9.967, 10.225, 2.299], [4.907, 0.579, 0.24], [10.333, 3.499, 4.653], [2.212, 6.68, 5.97], [0.614, 2.167, 2.452], [2.911, 7.162, 8.877], [8.018, 8.297, 7.314], [10.821, 4.693, 2.08], [8.752, 3.888, 9.122]], "Si": [[4.029, 1.871, 11.101], [0.051, 9.37, 7.511], [1.713, 10.191, 5.023], [4.969, 3.304, 3.281]], "Ta": [[8.478, 0.243, 4.906], [10.523, 4.869, 9.051], [10.117, 3.096, 2.721], [6.511, 0.112, 10.124], [2.348, 1.538, 2.871], [9.094, 7.055, 10.847], [7.143, 5.229, 1.949], [3.654, 4.523, 0.271], [6.182, 4.611, 6.371], [10.766, 10.204, 10.168], [3.356, 0.353, 8.31], [7.027, 3.585, 9.777], [6.664, 8.791, 8.494], [5.165, 10.414, 5.641], [6.016, 7.924, 3.213], [9.673, 3.211, 6.352], [2.239, 8.511, 10.133], [2.455, 7.584, 4.331], [9.111, 6.928, 6.536], [9.699, 8.595, 3.367], [5.497, 0.095, 2.184], [5.43, 7.74, 10.965], [0.595, 6.171, 1.404], [1.605, 2.969, 8.808], [2.74, 5.784, 7.579], [8.863, 0.39, 1.706]]}}, "run_times": ["melt and quench on the learned potential PET-MAD-S 1.6 (with VASP's single points, to correct its pressure), 5 runs (103 atoms): 3,853 to 8,124 s each on 4 vCPUs (AMD EPYC, Intel Xeon).", "r²SCAN+rVV10 relaxation in VASP, 6 runs (100 to 103 atoms): 278 to 2,925 s each on 16 vCPUs (AMD EPYC, Intel Xeon).", "r²SCAN response to a field in VASP, 4 runs (103 atoms): 1,064 to 2,013 s each on 16 vCPUs (AMD EPYC, Intel Xeon).", "r²SCAN response to a field in VASP (again, by damped steps, as the Born charges had missed their sum rule) (103 atoms): 3,496 s on 16 vCPUs (Intel Xeon).", "r²SCAN+rVV10 force constants in VASP, 4 runs (103 atoms): 669 to 1,070 s each on 16 vCPUs (AMD EPYC).", "r²SCAN+rVV10 elastic constants in VASP, 6 runs (100 to 103 atoms): 776 to 1,326 s each on 16 vCPUs (AMD EPYC, Intel Xeon).", "HSE06 levels in VASP, 4 runs (103 atoms): 207 to 348 s each on 16 vCPUs (AMD EPYC, Intel Xeon).", "r²SCAN optical spectrum in VASP, 4 runs (103 atoms): 545 to 918 s each on 16 vCPUs (AMD EPYC, Intel Xeon).", "melt and quench on the learned potential PET-MAD-S 1.6 (100 atoms): 5,148 s on 4 vCPUs (Intel Xeon)."]}